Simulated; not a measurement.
{"formula": "Ni15PtZn4", "space_group": "P4/mmm", "property": "plasma frequency and Fermi velocity", "method": {"name": "r²SCAN", "program": "The DFT code and BoltzTraP2 26.3.1", "known_error": "In our tests on 28 metals, its plasma frequencies missed the measured ones by 13% in the median and were mostly too high, most of all in the magnets Fe and FeSn, at 1.7 and 2.6 times the measured."}, "notes": ["BoltzTraP2 interpolated the bands from 1520 irreducible k-points. The sums over the Fermi surface are at 300 K, without spin–orbit coupling. The plasma frequency is Drude's, unscreened. All electrons are taken to have one mean free path λ, which isn't calculated. Correlations that make electrons heavier are left out.", "These are the figures of the magnetic order that is given, and can change much with that order.", "The remaining notes are on the crystal's structure and ground state.", "r²SCAN can give a metal moments that are too large, or that the real one lacks, and can choose the wrong order."], "values": {"plasma_frequency_eV": 4.14, "rms_fermi_velocity_1e5_m_per_s": 3.13, "resistivity_times_mean_free_path_1e-16_ohm_m2": 11.7, "lowest_plasma_frequency_eV": 3.59, "highest_plasma_frequency_eV": 4.39, "resistivity_times_mean_free_path_along_best_axis_1e-16_ohm_m2": 10.1, "resistivity_times_mean_free_path_along_worst_axis_1e-16_ohm_m2": 16.9, "spin_polarisation_of_current_percent": 49}, "structure": {"cell": {"a": 3.564, "c": 17.606}, "sites": [["Ni", "1a", 0, 0, 0], ["Ni", "2e", 0, 0.5, 0.5], ["Ni", "2g", 0, 0, 0.2028], ["Ni", "2g", 0, 0, 0.401], ["Ni", "4i", 0, 0.5, 0.1034], ["Ni", "4i", 0, 0.5, 0.3021], ["Pt", "1c", 0.5, 0.5, 0], ["Zn", "2h", 0.5, 0.5, 0.2039], ["Zn", "2h", 0.5, 0.5, 0.4011]], "relaxed_in": "r²SCAN", "starting_structure": "a calculated one from the Alexandria database"}, "ground_state": {"method": "r²SCAN", "program": "dft", "energy_above_hull_meV_per_atom": 41, "magnetic_order": "ferromagnetic"}, "notes_on_the_results": {"notes": ["The plasma frequency is 4.39 eV in the ab plane and 3.59 along c, with a root mean square of 4.14.", "The resistivity times λ is 10.1 × 10⁻¹⁶ Ω m² in the ab plane and 16.9 along c, with a harmonic mean of 11.7.", "The mean plasma frequency is 3.57 eV for the majority spin and 2.09 eV for the minority spin, which add in squares. In these sums the two spins have 0.19 and 0.56 states per eV and atom, with root-mean-square velocities of 5.34 and 1.84 × 10⁵ m/s. With one relaxation time, the current's spin polarisation is 49%, in favour of the majority spin."]}, "run_times": {"this_property": ["r²SCAN single point with band energies, 22 runs (20 atoms, 1,014 k-points, spin-polarised): from 39 s (bands at 127 k-points) to 3.5 min (bands at 217 k-points) on 16 vCPUs, summing to 41 min.", "BoltzTraP2, band interpolation and Boltzmann transport, 5 runs (20 atoms): from 28 s (35 bands, 45 irreducible k-points) to 42 s (37 bands, 630 irreducible k-points) on 4 vCPUs, summing to 3.0 min.", "Together these used 11 vCPU-hours."]}}